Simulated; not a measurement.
{"formula": "LaPdGe3", "space_group": "P2/m", "property": "orbital make-up of the electronic states", "method": {"name": "r²SCAN, with Löwdin's projections of the states", "program": "our DFT code", "known_error": "In our tests on 61 crystals, our DFT code and VASP agreed within 0.05 eV on a centre and 1 point on a share nine times in ten, but another choice of orbitals often changes a share by 10 to 60% of itself, and typically moves a centre by 0.1 eV, or by 0.3 for an early metal's d and 0.7 for a metal's p."}, "notes": ["Our DFT code projects the states on free atoms' orbitals, made orthogonal by Löwdin's method, and our own script averages over energy, so counts and shares are approximate.", "A shell's centre is the mean energy of the middle 80% of its filled states, over all its element's atoms, and its marks are the means around their 10% and 90% points. Its count includes its share of the bonds, so a formally empty shell has one too.", "Energies are from the Fermi level, and states are counted down to −12 eV, or −17 for La 5d, Ge 4s and Ge 4p. A shell may have gaps between its marks, so its centre is a mean and needn't be a level. Weight in a distant band can pull a mark far out, and the centre too.", "Densities of states are of both spins, and are converged to about 5%, except beside narrow peaks and in dips. Those at the Fermi level are averaged over about 0.1 eV, so beside a steep edge they take in its tail.", "The rest of the states lies in shells that aren't named, such as most elements' outer s, or in no orbital, as between the atoms. Most metals' empty p shells aren't projected on, so their neighbours' counts and shares take in part of that weight.", "The d shell of La is wide enough to take in part of the neighbours' states, so its weight in the filled states and at the Fermi level can be too high.", "The f shell of La is empty in the free atom, so its count is mixed in from other states, and its weight in the filled states and at the Fermi level depends much on the projection."], "caution": "The crystal's structure or ground state is in some doubt; see the notes after the results.", "values": {"filled_shells": {"La 5d": {"electrons_per_atom": 2.1, "centre_eV": -2.52, "lower_mark_eV": -8.1, "upper_mark_eV": -0.4}, "La 4f": {"electrons_per_atom": 0.2, "centre_eV": -1.83, "lower_mark_eV": -5.6, "upper_mark_eV": -0.3}, "Pd 4d": {"electrons_per_atom": 9.2, "centre_eV": -3.85, "lower_mark_eV": -5.4, "upper_mark_eV": -2.0}, "Ge 4s": {"electrons_per_atom": 1.4, "centre_eV": -8.65, "lower_mark_eV": -11.0, "upper_mark_eV": -3.6}, "Ge 4p": {"electrons_per_atom": 2.7, "centre_eV": -3.13, "lower_mark_eV": -7.5, "upper_mark_eV": -0.8}}, "states_at_the_fermi_level_per_eV_per_atom": 0.32, "mean_states_per_eV_per_atom_in_ranges_from_the_fermi_level": {"−1.5 to 0 eV": 0.49, "−0.3 to 0 eV": 0.33, "0 to 0.3 eV": 0.28, "0 to 1.5 eV": 0.31}, "shares_at_the_fermi_level_percent": {"Ge 4p": 43, "La 5d": 32, "Pd 4d": 10, "Ge 4s": 6, "La 4f": 5, "the rest": 4}, "states_at_the_fermi_level_per_eV_per_atom_of_its_element": {"La 5d": 0.51, "La 4f": 0.074, "Pd 4d": 0.16, "Ge 4s": 0.032, "Ge 4p": 0.23}}, "structure": {"cell": {"a": 4.328, "b": 4.28, "c": 11.515, "beta": 100.78}, "sites": [["La", "2m", 0.1681, 0, 0.335], ["Pd", "2n", 0.4176, 0.5, 0.7796], ["Ge", "2m", 0.3753, 0, 0.8942], ["Ge", "2n", 0.0385, 0.5, 0.1083], ["Ge", "2n", 0.2793, 0.5, 0.5603]], "relaxed_in": "r²SCAN", "starting_structure": "a calculated one from the Alexandria database"}, "ground_state": {"method": "r²SCAN", "program": "our DFT code", "energy_above_hull_meV_per_atom": 32, "magnetic_order": "none"}, "notes_on_the_results": {"notes": ["Within 1.5 eV of the Fermi level the density of states, per eV and atom and averaged over about 0.1 eV, is highest (0.72) at the lower end of that range. Within 1.5 eV of the Fermi level it is lowest (0.19) at +0.80 eV.", "The remaining notes are on the crystal's structure and ground state.", "Another structure of this formula, one built by analogy with a form of LaNiGe₃, in space group I4mm, lies 30 meV per atom below the crystal."]}, "run_times": {"this_property": ["Our DFT code, r²SCAN single point with density of states (10 atoms, 256 k-points, 1,440-point k-mesh for the density of states): 28 s on 16 vCPUs (AMD EPYC)."]}}